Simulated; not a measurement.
{"property": "core-level binding energies and their shifts (XPS)", "surface": "Si(100)-(2×1), with one NH₂ and one H on each dimer, and every NH₂ on the same side of the row", "species": "HfCl4 (hafnium tetrachloride), adsorbed whole. Its Hf is bonded to 2 N of the surface.", "structure_from": "r²SCAN+rVV10 in our DFT code relaxed it, after a search with a learned potential. It's the lowest structure found in which the adsorbate stays whole, and its reactions, which may lead lower, weren't searched for. In that functional it lies at -1.83 eV from the clean slab and the free adsorbate.", "series": ["Core levels after adsorption of compounds of Hf on Si(100)-(2×1), with one NH₂ and one H on each dimer, and every NH₂ on the same side of the row, changing the ligands", "Core levels after adsorption of the compounds MCl4 on Si(100)-(2×1), with one NH₂ and one H on each dimer, and every NH₂ on the same side of the row, changing the central atom M", "Core levels after adsorption of HfCl4 on Si(100), changing how the surface is ended"], "slab": "The slab was cut from the bulk crystal, with 7 atomic layers and an H-capped back. The lowest 2 layers and their H are held. The top's arrangement is the lowest in DFT of several that annealing with the learned potential PET-MAD-S proposed. Here its cell has 56 Si, 28 H, 4 N, Hf and 4 Cl in all, on 1.18 nm², which makes 0.85 of the added species per nm².", "definition": "A binding energy is the energy that takes one electron out of that atom's core shell, with the other electrons relaxed and the nuclei held, as in the main line of an X-ray photoelectron spectrum (XPS). It counts from the clean face's vacuum level, with the substrate's own lines held where they are on the clean face, as spectra are aligned in practice. A measured spectrum counts from the sample's Fermi level, and so lies several eV lower, so it's the distances between the lines here, the substrate's included, that compare with one. A shift is this line less the other, so that a positive one is a higher binding energy. Its initial-state part is the change in the depth of the shell's Kohn–Sham level without a hole, and its final-state part is the rest, which is negative where the hole is better screened. Satellites, multiplets and vibrations are left out.", "method": "Plane-wave PAW DFT in VASP 6.6.1, in r²SCAN, HSE06 and PBEsol, all on that one structure, with a cutoff of 450 eV, real-space projectors, Gaussian smearing of 0.05 eV, a shifted 2×2 mesh, and the Coulomb kernel cut off across the vacuum. The PAW files are Si_GW, H, N_GW, Hf_sv_GW and Cl_GW. Each energy is the difference of two self-consistent total energies, with and without the hole (ΔSCF). The hole is spherical and has no spin, and the rest of the core is frozen. The runs have no spin. The electron leaves the slab. Our own classical correction turns the thin slab, with a hole in every cell, into a thick solid with one hole. It treats the hole as a charge in a layered dielectric (after Komsa and Pasquarello, Phys. Rev. Lett. 110, 095505, 2013), whose permittivity is the slab's own answer to a field in r²SCAN. With a hole the bands' fillings are held, with few or no empty bands, so VASP's warnings of too few bands and of their order are expected. The energy is minimised until a step gains under 3 meV, or for at most 16 steps (twice, if those still gain over 30), in PBEsol from the ground state's orbitals, and then in each other functional from the last one's. That aims at the state which grows out of the ground state, though where the hole pulls an empty level down, electrons can drift into it. HSE06 took one point of that mesh, plus r²SCAN's change from there to the whole mesh. Charges are Bader's, from critic2, and count the hole's own. They're only a rough guide to a shift, since a hole makes its atom's basin swell, and the border between two atoms of one element moves easily. So a species' gain of Bader electrons overstates what the hole draws from the slab, most of all where its atom is bonded to the surface. A bond here is a distance within about 0.4 Å of the sum of two covalent radii.", "scale": "The calculation gives only differences, so each functional is made to match one measured line of each element, which no shift depends on: Hf 4f7/2 at 14.2 eV from the Fermi level in hafnium (as given by the X-Ray Data Booklet), with HSE06 made to match r²SCAN on HfCl4 gas instead; Cl 2p3/2 at 207.39 eV in HCl gas (as given by Beach, 1985); N 1s at 405.52 eV in NH3 gas (as given by Jana and Herbert, 2023); Si 2p3/2 at 107.1 eV in SiH4 gas (our estimate from the 107.3 eV that Ozaki et al., 2016 give for Si 2p, which we take for the doublet's centre). ", "known_errors": "Our lab check was on bare and ended faces of Si, Ge, diamond and SiC, small organic molecules on Si and Ge, and bare III–V faces. r²SCAN missed 31 measured shifts between two lines of one element in one sample by 0.12 eV on average, or 25% of their mean size (HSE06 by 0.12 eV and PBEsol by 0.14 eV), and by 0.6 at most, and had the right sign in 24 of the 25 of 0.2 eV or more. It missed 6 distances between lines of unlike elements by 0.17 eV on average, or 0.06% (HSE06 by 0.16 eV and PBEsol by 0.24 eV), and by 0.3 at most. In a change of those from one species or surface to another it missed by 0.23 eV, or 25% of the changes' mean size. That met our own marks. It had no case like this one, with such a species on this sort of substrate, so these values' errors may be larger. A transition metal's own line in a compound is less sure: r²SCAN missed 6 measured shifts of Ti, Cr, Fe and Co between gases by 0.45 eV on average, or 18% (HSE06 by 0.30 eV). The scale of Hf is set in a metallic crystal, and carries over to other materials less well. On such scales r²SCAN's binding energies of gases were off from measurements by -0.1 to +0.1 eV for Sn, -1.2 to -0.3 eV for Ti, -1.1 to -0.3 eV for Cr, +0.3 to +0.4 eV for Fe and +0.2 to +0.9 eV for Co (at most 0.3%), and no other element was tested. A distance between such a line and another element's has that error too, and shifts between like compounds should be surer. On the molecules by which we chose the PAW files, r²SCAN's shifts differed on average from those of all-electron PySCF, whose whole core relaxes, by 0.04 eV for Hf (2%; 3 molecules; 0.25 eV in the final-state part alone), 0.09 eV for Cl (3%; 7 molecules; 0.03 eV in the final-state part alone), 0.04 eV for N (1%; 8 molecules; 0.02 eV in the final-state part alone) and 0.18 eV for Si (7%; 6 molecules; 0.11 eV in the final-state part alone). In tests on a few insulators and semiconductors, a line moved by 0.03 eV on average and 0.16 at most with the holes twice as far apart, at the same coverage (21 holes, in PBEsol); by 0.03 eV on average and 0.10 at most with a thicker slab (9 holes, in PBEsol); by 0.01 eV on average and 0.08 at most with a finer k-mesh (15 holes, in PBEsol); by 0.03 eV on average and 0.13 at most with a cutoff of 600 eV and exact projectors (9 holes, in r²SCAN). No shift of a surface species from a free molecule was checked against measurements, and such a one also has the error of the face's vacuum level. The lines are for this coverage, and include the field of the species in the other cells. In three PBEsol tests outside metals, a quarter of the coverage moved a line by 0.14 to 0.37 eV, or 14 to 27% of the species' change to the vacuum level. A line also depends on its structure: bonds 0.02 Å shorter moved one molecule's Hf 4f by 0.22 eV.", "substrate": {"about": "Its own lines are of a hole on one atom near the clean slab's middle, which is only 6 Å under its outermost atoms, moved by their initial-state shifts to the mean of that element's atoms there.", "binding_energy_eV": {"Si 2p3/2": {"r²SCAN": 103.25, "HSE06": 103.36, "PBEsol": 103.39}}, "standard_deviation_of_those_atoms'_levels_in_r²SCAN_eV": {"Si": 0.16}, "electronic_permittivity_in_the_slab's_middle_in_r²SCAN": 11.3, "change_of_the_vacuum_level_from_the_clean_face's_in_r²SCAN_eV": 1.43}, "lines": [{"line": "Hf 4f7/2", "atom": "Hf1", "which_is": "Hf in HfCl4, bonded to 4 Cl, and to 2 N of the surface", "atoms_like_it_with_itself": 1, "bond_lengths_ang": {"Cl": [2.36, 2.36, 2.38, 2.42], "surface N": [2.41, 2.41]}, "height_over_the_clean_face's_outermost_heavy_atom_ang": 1.5, "doubt": "Its energy was slow to settle, probably as electrons drifted into a level that the hole pulls down. So every functional's value may include some or all of that transfer, and a measured line may be split, or lie higher. ", "binding_energy_eV": {"r²SCAN": 21.21, "HSE06": 21.21, "PBEsol": 20.78}, "shifts": [{"from": "free HfCl4's Hf bonded to 4 Cl", "eV": {"r²SCAN": -3.05, "HSE06": -3.06, "PBEsol": -3.11}, "initial-state_part_in_r²SCAN_eV": -1.57, "final-state_part_in_r²SCAN_eV": -1.48}], "in_r²SCAN": {"bader_charge_without_and_with_the_hole_e": [2.42, 2.41], "species'_gain_of_bader_electrons_with_the_hole": 0.27, "correction_for_the_hole's_images_already_included_eV": 3.14}}, {"line": "Cl 2p3/2", "atom": "Cl2", "which_is": "Cl in HfCl4, bonded to Hf", "atoms_like_it_with_itself": 4, "bond_lengths_ang": {"Hf": [2.36]}, "height_over_the_clean_face's_outermost_heavy_atom_ang": 3.0, "binding_energy_eV": {"r²SCAN": 202.71, "HSE06": 202.71, "PBEsol": 202.73}, "shifts": [{"from": "free HfCl4's Cl bonded to Hf", "eV": {"r²SCAN": -3.42, "HSE06": -3.44, "PBEsol": -3.41}, "initial-state_part_in_r²SCAN_eV": -2.17, "final-state_part_in_r²SCAN_eV": -1.25}], "in_r²SCAN": {"bader_charge_without_and_with_the_hole_e": [-0.63, 0.09], "species'_gain_of_bader_electrons_with_the_hole": 0.15, "range_of_the_like_atoms'_initial-state_shifts_from_this_one_eV": [0.0, 0.31], "correction_for_the_hole's_images_already_included_eV": 3.33}}, {"line": "N 1s", "atom": "N3", "which_is": "surface N bonded to 2 H and Si, and to Hf of the species", "atoms_like_it_with_itself": 2, "bond_lengths_ang": {"H": [1.02, 1.02], "Si": [1.8], "species Hf": [2.41]}, "height_over_the_clean_face's_outermost_heavy_atom_ang": 0.0, "binding_energy_eV": {"r²SCAN": 403.08, "HSE06": 403.14, "PBEsol": 403.03}, "in_r²SCAN": {"bader_charge_without_and_with_the_hole_e": [-1.62, -1.48], "correction_for_the_hole's_images_already_included_eV": 2.85}}], "agreement_of_the_functionals": {"shifts_whose_sign_they_agree_on": 2, "shifts_whose_sign_they_disagree_on": 0, "their_mean_span": "0.04 eV, or 1% of the shifts' mean size"}, "clean_face's_top_atoms'_binding_energies_in_r²SCAN_eV": ["N bonded to 2 H and Si, 0.0 Å deep: 402.50"], "structure": {"about": "In Å, with z along the outward normal. The atoms with lines are numbered, and the rest of the species and the slab's nearest atoms follow.", "cell_ang": [[10.872, 0.0, 0.0], [0.0, 10.872, 0.0], [0.0, 0.0, 24.0]], "atoms": ["Hf1 0.00 0.00 0.00", "Cl2 -1.55 -0.88 1.56", "N3 1.56 1.17 -1.42", "Cl 1.68 -1.68 -0.07", "Cl 0.88 1.55 1.55", "Cl -1.45 1.45 -1.28", "H 2.42 1.20 -0.88", "H 1.18 2.11 -1.35", "Si 1.94 0.78 -3.14", "N -1.17 -1.56 -1.42", "H -2.11 -1.18 -1.35", "H -1.19 -2.43 -0.87", "H -1.43 4.30 -1.73", "H -4.30 1.43 -1.73", "H 1.26 -4.09 -1.77", "H 4.09 -1.25 -1.77", "Si 3.65 -0.92 -3.16", "Si 0.11 -0.11 -4.32", "Si 2.82 2.60 -4.36", "Si -2.76 2.76 -4.31", "N 4.08 3.73 -1.45"]}, "run_times": ["the ground state of a slab in VASP, in PBEsol and then r²SCAN, with its answer to a field (93 atoms): 675 s on 16 vCPUs (AMD EPYC).", "the ground state of a slab in VASP, in PBEsol and then r²SCAN and then HSE06 (93 atoms): 645 s on 16 vCPUs (AMD EPYC).", "a core hole of a slab in VASP, in PBEsol and then r²SCAN, 3 runs (93 atoms): 266 to 372 s each on 16 vCPUs (AMD EPYC, Intel Xeon).", "a core hole of a slab in VASP, in PBEsol and then r²SCAN and then HSE06, 3 runs (93 atoms): 461 to 507 s each on 16 vCPUs (AMD EPYC, Intel Xeon)."]}